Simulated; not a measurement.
{"formula": "Ba5Cu", "space_group": "Cm", "property": "magnetic ground state among collinear orders", "method": {"name": "r²SCAN", "program": "dft", "known_error": "On metals with no moment on V to Ni or in an f shell in our tests, it told rightly whether a magnet has a net moment or is an antiferromagnet in 4 of 7, gave moments to 7 of 18 that have no magnetic order, and made weak magnets' moments several times too large. Its competing phases and elements may have used any of our builds. Put on one zero, their energies agreed within 0.13 meV per atom in nine of ten, but about one magnetic run in fifty ended in another state."}, "notes": ["The moments are spins alone, and a site's is that within a sphere whose radius is about 0.4 of its atom's shortest bond.", "A label such as Ba1 counts that element's sites, in the structure's order.", "The polarisation is averaged over about 0.1 eV.", "r²SCAN can give a metal moments that are too large, or that the real one lacks, and can choose the wrong order."], "caution": "Some of these results are doubtful; see the notes after them.", "values": {"magnetic_order": "ferromagnetic", "kind_of_order_is_decided_in_this_method": false, "net_moment_μB_per_formula_unit": 0.82, "magnetisation_T": 0.028, "site_moments_μB": {"Ba1": -0.04, "Ba2": 0.04, "Ba3": 0.04, "Ba4": 0.06, "Ba5": 0.08, "Cu": 0.1}, "spin_polarisation_at_fermi_level_percent": 21, "list_of_orders": [{"order": "parallel spins", "energy_meV_per_magnetic_atom": 0}, {"order": "no moments", "energy_meV_per_magnetic_atom": 210}]}, "structure": {"cell": {"a": 14.946, "b": 4.235, "c": 11.196, "beta": 107.16}, "sites": [["Ba", "2a", 0, 0, 0], ["Ba", "2a", 0.0947, 0, 0.4099], ["Ba", "2a", 0.3, 0, 0.2067], ["Ba", "2a", 0.3924, 0, 0.6054], ["Ba", "2a", 0.6994, 0, 0.798], ["Cu", "2a", 0.7612, 0, 0.4105]], "relaxed_in": "r²SCAN", "starting_structure": "a calculated one from the Alexandria database"}, "ground_state": {"method": "r²SCAN", "program": "dft", "energy_above_hull_meV_per_atom": 53}, "notes_on_the_results": {"notes": ["By their coarse meshes of k-points, the list's energies can be several meV off.", "The crystal's relaxation moved far from the starting structure.", "The magnetic order is undecided, since no order with opposed spins was tried. The values are for parallel spins.", "This is the lowest state found from two collinear starts. The list's distances and energies, per Cu, are from rougher runs with fewer k-points, on the structure relaxed from parallel spins. With the two compared states relaxed and with the full k-points, the best other state lies 169 meV per Cu higher. Most of the moment lies outside the spheres of the atoms that count as magnetic, so these energies aren't couplings between those atoms' spins."]}}